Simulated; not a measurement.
{"material": "ZnO with Mg on 33.3% of the cation sites, as a (0001) film at 0% biaxial strain", "series": ["ZnO with n Mg on cation sites, in a cell of 48 formula units, as a film at 0% strain: the number n changes", "ZnO with 16 Mg on cation sites, in a cell of 48 formula units, as a film: the strain changes"], "method": "Plane-wave PAW DFT in our DFT code, with static nuclei, in a neutral periodic cell of 48 formula units, Zn32Mg16O48. Structures were searched with the learned potential PET-MAD, which also proposed the steps, and relaxed on r²SCAN+rVV10's forces at the k-point (¼, ¼, ¼). Values in r²SCAN, PBEsol and LDA are each relaxed again in that functional, on its own lattice, and HSE06's are single points on the r²SCAN+rVV10 structures. Energies, gaps and charges are taken on four k-points that include Γ, after a search for lower electronic states, which also tries spin in the main method, and in the others if the gap is narrow. A gap is between the last filled and the first empty level there, a defect's included. The smooth cutoff is centred at 570 eV, or 510 eV in HSE06. The film is a bulk cell with no surfaces, whose plane is held at this strain from the same composition's stress-free wurtzite phase (positive is tensile). Its height is free. The cations are in one fixed quasi-random arrangement. Coordinations are Hoppe's effective ones, with their weighted bond lengths. The dopants' and vacancies' sites aren't searched again in the reversed state, so it can differ in energy. Uniform reversal is a climbing elastic band on which the columns of atoms along c are held in step. The atoms are otherwise free. A barrier is its top over the starting state. That top wasn't tested for a second unstable direction, so a lower way may lie beside it. The polarisation is half the charge that a reversal moves along c, by Berry phases. Those phases, and the images' and the reversed state's energies, are at (¼, ¼, ¼). The steepest slope is the field along c at which the band's own path would run downhill throughout. Nothing is relaxed in a field, so it only estimates the intrinsic coercive field. Real films switch by nuclei and moving walls, at lower fields. The free path holds no atoms, and its barrier depends on the cell's size. It was searched with PET-MAD, on which its way between the saddles rests. The other methods have only the saddle that is highest in the main one.", "known_errors": ["The checks against measurements give mean differences, for r²SCAN+rVV10 unless another method is named. Our marks were set beforehand. A value's is in brackets, and changes between compositions or stresses have to be within 50% of their size, with 80% going the right way.", "The polarisation, against the remanent one of AlScN, AlBN, AlYN, AlGdN, GaScN and ZnMgO films: 7% off on 15 values (mark 10%); the changes are 37% off; 6 of 6 go the right way. This met our marks.", "The steepest slope of a uniform reversal's energy against its polarisation, in stress-free cells, against alloy films' coercive fields: 4.0 times as large on 9 values (mark 50%). This missed our marks. In clamped AlScN it's 6 times. Films switch by nuclei and moving walls.", "That slope's relative changes, against those of coercive fields: the changes are 39% off; 12 of 14 go the right way. This met our marks.", "Barriers have no measured values. Other dopants weren't checked, nor the effects of vacancies.", "VASP's r²SCAN+rVV10 differs by 1% on 6 barriers (of 228 meV per formula unit on average).", "In undoped crystals, on 24 barriers (of 409 meV per formula unit on average), the differences from the RPA are 3% for r²SCAN+rVV10, 4% for r²SCAN, 8% for PBEsol, 4% for LDA and 2% for HSE06.", "The free path is searched twice, the second time harder, and the lower sound one is kept. ", "Our DFT code warns that the Berry phases' mesh is coarse, but 2×2×4 k-points changed 7 polarisations by 0.2% at most.", "Another quasi-random arrangement of the dopants changed 12 uniform barriers by 4% on average, and 19 meV per formula unit at most."], "starting_state": {"r²SCAN+rVV10": {"a_A": 3.239, "c_A": 5.158, "c_over_a": 1.593, "mean_u": 0.3831, "least_and_most_buckling_of_a_column_A": [0.6, 0.61], "volume_per_cation_site_A3": 23.43, "by_element": {"Zn": {"coordination": 4.0, "bond_A": 1.971, "bader_charge_e": 1.28}, "Mg": {"coordination": 4.0, "bond_A": 1.961, "bader_charge_e": 1.73}, "O": {"coordination": 4.0, "bond_A": 1.968, "bader_charge_e": -1.43}}, "mean_stress_in_the_plane_GPa": 0.0}, "gap_eV": {"r²SCAN+rVV10": 2.03, "HSE06": 3.34}}, "uniform_reversal": {"by the layered hexagonal structure": {"motion": "Each buckled layer flattens, and buckles the other way.", "barrier_meV_per_formula_unit": {"r²SCAN+rVV10": 201.1, "r²SCAN": 204.1, "PBEsol": 198.7, "LDA": 211.2, "HSE06": 237.1}, "polarisation_uC_per_cm2": {"r²SCAN+rVV10": 82.5, "r²SCAN": 82.2, "PBEsol": 82.5, "LDA": 84.8}, "steepest_slope_as_a_field_there_and_back_MV_per_cm": {"r²SCAN+rVV10": [23.6, 23.7], "r²SCAN": [23.8, 23.9], "PBEsol": [23.0, 23.1], "LDA": [24.8, 24.8]}, "reversed_state's_energy_meV_per_formula_unit": {"r²SCAN+rVV10": -0.1, "r²SCAN": -0.1, "PBEsol": -0.1, "LDA": -0.1}, "r²SCAN+rVV10": {"anions'_mean_travel_against_the_cations_A": 1.206, "effective_charge_of_an_anion_over_that_travel_e": -2.0, "images": {"charge_switched_uC_per_cm2": [0.0, 5.6, 14.1, 26.6, 43.2, 62.3, 82.5, 103.8, 123.2, 139.5, 151.7, 159.6, 165.0], "energy_meV_per_formula_unit": [0.0, 9.7, 36.8, 79.6, 133.8, 182.0, 201.2, 179.7, 129.3, 75.6, 34.2, 8.8, -0.1], "largest_force_left_eV_per_A": 0.04}}, "top": {"r²SCAN+rVV10": {"a_A": 3.239, "c_A": 4.679, "c_over_a": 1.445, "mean_u": 0.5, "least_and_most_buckling_of_a_column_A": [0.0, 0.0], "volume_per_cation_site_A3": 21.25, "by_element": {"Zn": {"coordination": 3.3, "bond_A": 1.886, "bader_charge_e": 1.29}, "Mg": {"coordination": 3.9, "bond_A": 1.917, "bader_charge_e": 1.74}, "O": {"coordination": 3.4, "bond_A": 1.896, "bader_charge_e": -1.44}}, "mean_stress_in_the_plane_GPa": -21.8}, "gap_eV": {"r²SCAN+rVV10": 2.37, "HSE06": 3.76}}}}, "lowest_free_path_found": {"search": "PET-MAD relaxed 10 paths, towards 1 reversed state. The one that was kept, by its r²SCAN+rVV10 top, began as the route by the layered hexagonal structure, taken by single columns. It has 21 high summits in PET-MAD, of which r²SCAN+rVV10 refined 3.", "barrier_meV_per_formula_unit": {"r²SCAN+rVV10": 60.5, "r²SCAN": 55.8, "PBEsol": 53.5, "LDA": 59.9, "HSE06": 52.3}, "r²SCAN+rVV10": {"barrier_eV_per_cell": 2.9, "barrier_over_the_lowest_uniform_one": 0.3, "columns_at_the_top": {"under a fifth of the way": 13, "on their way": 1, "over four fifths of the way": 10}}, "top": {"r²SCAN+rVV10": {"a_A": 3.239, "c_A": 5.237, "c_over_a": 1.617, "mean_u": 0.4819, "least_and_most_buckling_of_a_column_A": [-0.65, 0.65], "volume_per_cation_site_A3": 23.79, "by_element": {"Zn": {"coordination": 3.9, "bond_A": 1.962, "bader_charge_e": 1.28}, "Mg": {"coordination": 4.0, "bond_A": 1.956, "bader_charge_e": 1.74}, "O": {"coordination": 3.9, "bond_A": 1.96, "bader_charge_e": -1.43}}, "mean_stress_in_the_plane_GPa": -1.5}, "gap_eV": {"r²SCAN+rVV10": 2.01, "HSE06": 3.33}}}, "changes": {"from": "ZnO with Mg on 33.3% of the cation sites, stress-free", "the barrier to uniform reversal by the layered hexagonal structure, in meV per formula unit": {"r²SCAN+rVV10": 149.9, "r²SCAN": 144.3, "PBEsol": 139.4, "LDA": 154.8, "HSE06": 167.1, "methods_agree_on_the_sign": "yes"}, "the barrier on the lowest free path found, in meV per formula unit": {"r²SCAN+rVV10": 9.4, "r²SCAN": -4.0, "PBEsol": -5.8, "LDA": 3.6, "HSE06": -17.7, "methods_agree_on_the_sign": "no", "note": "The two paths differ in kind, as only one has its rows in step at its top."}, "the polarisation that reverses by the layered hexagonal structure, in μC/cm²": {"r²SCAN+rVV10": 0.0, "r²SCAN": 0.0, "PBEsol": -0.1, "LDA": -0.1, "methods_agree_on_the_sign": "too close to tell"}}, "r²SCAN+rVV10_structure_at_the_top_by_the_layered_hexagonal_structure": {"cell_A": [[9.716, 0.0, 0.0], [0.0, 11.219, 0.0], [0.0, 0.0, 9.358]], "fractional_positions": {"Zn": "0.0010 0.0012 0.9718; 0.1690 0.2499 0.9709; 0.9998 0.1674 0.2215; 0.0007 0.0001 0.4710; 0.1667 0.2506 0.4720; 0.9991 0.1690 0.7199; 0.1694 0.4172 0.7219; 0.9986 0.6646 0.2179; 0.1664 0.9163 0.2229; 0.9998 0.4989 0.4710; 0.9992 0.6642 0.7302; 0.1652 0.9165 0.7206; 0.3337 0.1678 0.2188; 0.5001 0.4177 0.2190; 0.5003 0.2498 0.4714; 0.3348 0.5005 0.9708; 0.4995 0.7500 0.9729; 0.5005 0.9161 0.2188; 0.4991 0.7511 0.4681; 0.5007 0.9154 0.7223; 0.8315 0.2493 0.9712; 0.6655 0.1668 0.2133; 0.6680 0.9986 0.4699; 0.8315 0.2493 0.4670; 0.6652 0.1663 0.7225; 0.8335 0.4168 0.7213; 0.6671 0.5009 0.9719; 0.8343 0.9168 0.2169; 0.6667 0.5005 0.4666; 0.8335 0.7492 0.4714; 0.6668 0.6676 0.7211; 0.8349 0.9167 0.7263", "Mg": "0.1684 0.4163 0.2231; 0.0013 0.4980 0.9773; 0.1644 0.7506 0.9718; 0.1627 0.7504 0.4728; 0.3323 0.9996 0.9683; 0.4997 0.2520 0.9625; 0.3332 0.0006 0.4737; 0.3333 0.1671 0.7220; 0.5021 0.4176 0.7177; 0.3332 0.6664 0.2267; 0.3346 0.4991 0.4712; 0.3332 0.6667 0.7158; 0.6675 0.9994 0.9699; 0.8324 0.4161 0.2196; 0.8346 0.7498 0.9735; 0.6655 0.6675 0.2192", "O": "0.0001 0.0008 0.2243; 0.1678 0.2481 0.2233; 0.9996 0.1671 0.4739; 0.1650 0.4174 0.4540; 0.0003 0.0017 0.7184; 0.1661 0.2523 0.7196; 0.0002 0.1687 0.9674; 0.1715 0.4164 0.9911; 0.0003 0.4991 0.2066; 0.1658 0.7485 0.2245; 0.9976 0.6644 0.4807; 0.1673 0.9164 0.4683; 0.0013 0.4958 0.7417; 0.1662 0.7496 0.7201; 0.0010 0.6652 0.9675; 0.1670 0.9165 0.9751; 0.3341 0.0020 0.2253; 0.4979 0.2521 0.1996; 0.3346 0.1676 0.4869; 0.5022 0.4145 0.4881; 0.3329 0.9987 0.7168; 0.5006 0.2504 0.7342; 0.3335 0.1650 0.9538; 0.4999 0.4202 0.9485; 0.3363 0.5004 0.2404; 0.4974 0.7505 0.2220; 0.3309 0.6681 0.4729; 0.5010 0.9182 0.4720; 0.3325 0.5006 0.7016; 0.5007 0.7482 0.7190; 0.3311 0.6663 0.9695; 0.4984 0.9166 0.9691; 0.6668 0.9995 0.2057; 0.8327 0.2486 0.2255; 0.6641 0.1645 0.4641; 0.8343 0.4171 0.4549; 0.6673 0.9997 0.7342; 0.8310 0.2514 0.7126; 0.6660 0.1667 0.9715; 0.8319 0.4155 0.9860; 0.6647 0.4994 0.2233; 0.8343 0.7504 0.2087; 0.6671 0.6681 0.4526; 0.8332 0.9151 0.4736; 0.6706 0.5025 0.7150; 0.8322 0.7494 0.7362; 0.6661 0.6671 0.9876; 0.8355 0.9171 0.9695"}}, "run_times": ["one route's r²SCAN+rVV10 relaxations and elastic bands in our DFT code, with starts and steps from PET-MAD (96 atoms): 406 s on 8 vCPUs (AMD EPYC).", "a search for paths with PET-MAD, and its r²SCAN+rVV10 saddles in our DFT code, 2 runs (96 atoms): 3,154 to 3,538 s each on 16 vCPUs (AMD EPYC, Intel Xeon).", "r²SCAN+rVV10 single points in our DFT code, with a search for lower electronic states and Bader charges (96 atoms): 483 s on 16 vCPUs (Intel Xeon Platinum 8259CL).", "the phases, bands and saddle relaxed again in r²SCAN, in our DFT code, with steps from PET-MAD (96 atoms): 2,593 s on 8 vCPUs (Intel Xeon).", "r²SCAN single points in our DFT code, with a search for lower electronic states (96 atoms): 177 s on 16 vCPUs (Intel Xeon).", "the phases, bands and saddle relaxed again in PBEsol, in our DFT code, with steps from PET-MAD (96 atoms): 1,946 s on 8 vCPUs (Intel Xeon).", "PBEsol single points in our DFT code, with a search for lower electronic states (96 atoms): 28 s on 16 vCPUs (AMD EPYC).", "the phases, bands and saddle relaxed again in LDA, in our DFT code, with steps from PET-MAD (96 atoms): 888 s on 8 vCPUs (Intel Xeon).", "LDA single points in our DFT code, with a search for lower electronic states (96 atoms): 62 s on 16 vCPUs (Intel Xeon 6975P-C).", "HSE06 single points in our DFT code, with a search for lower electronic states (96 atoms): 29 s on one H100.", "r²SCAN+rVV10 single points in our DFT code, with a search for lower electronic states and Berry phases (96 atoms): 327 s on 16 vCPUs (Intel Xeon).", "r²SCAN single points in our DFT code, with a search for lower electronic states and Berry phases (96 atoms): 93 s on 16 vCPUs (AMD EPYC).", "PBEsol single points in our DFT code, with a search for lower electronic states and Berry phases (96 atoms): 118 s on 16 vCPUs (Intel Xeon).", "LDA single points in our DFT code, with a search for lower electronic states and Berry phases (96 atoms): 94 s on 16 vCPUs (Intel Xeon 6975P-C)."]}